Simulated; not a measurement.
{"formula": "SiS2", "space_group": "C2", "property": "refractive index and optical absorption", "method": {"name": "r²SCAN+rVV10 by independent particles, moved to HSE06's gap, without excitons, local fields, phonons or spin–orbit coupling", "program": "dft", "known_error": "In our tests on 54 crystals with direct gaps over 1.2 eV, it missed the refractive index measured below the gap by 3% on average, while Abbe numbers were about a quarter too high, and absorption near the edge was often only half the measured."}, "notes": ["The onsets share the error of HSE06's gap. In our tests on 150 semiconductors to which it gave 1 to 4 eV, HSE06 missed the measured gap by 0.3 eV on average, and was up to about 1 eV too narrow in ionic ones.", "Coordinates of k are in the reciprocal axes of the conventional cell.", "The remaining notes are on the crystal's structure and ground state.", "The crystal lies 75 meV per atom above another structure of this formula, one from the Materials Project in space group P2_1/c, whose strongest bonds, judged by their lengths, form layers.", "The gap in r²SCAN+rVV10 is typically 20 to 30% too narrow, by our tests."], "caution": "The crystal's structure or ground state is in some doubt; see the notes after the results.", "values": {"refractive_index_at_long_wavelengths": 2.13, "electronic_permittivity": 4.54, "refractive_index_at_589_nm": 2.21, "refractive_index_at_589_nm_by_polarisation": {"along b": 2.16, "at 21° from c": 2.2, "at 46° from a": 2.26}, "birefringence_at_long_wavelengths": 0.087, "birefringence_at_589_nm": 0.102, "abbe_number": 21, "onset_of_direct_absorption_at_1_per_μm_eV": 3.98, "onset_above_band_gap_eV": 0.28, "onset_of_direct_absorption_at_10_per_μm_eV": 4.37, "direct_absorption_at_589_nm_per_μm": 0, "efficiency_of_an_ideal_solar_cell_0.5_μm_thick_by_direct_absorption_percent": 0.0}, "structure": {"cell": {"a": 10.353, "b": 7.689, "c": 8.401, "beta": 114.53}, "sites": [["Si", "4c", 0.071, 0, 0.2212], ["Si", "4c", 0.1661, 0.1691, 0.6226], ["S", "2a", 0, 0.1732, 0], ["S", "2b", 0, 0.3509, 0.5], ["S", "4c", 0.1559, 0.7672, 0.1556], ["S", "4c", 0.109, 0.9381, 0.7242], ["S", "4c", 0.2534, 0.6101, 0.5662]], "relaxed_in": "r²SCAN+rVV10", "starting_structure": "a calculated one from the Open Quantum Materials Database"}, "ground_state": {"method": "r²SCAN+rVV10", "program": "dft", "energy_above_hull_meV_per_atom": 75, "magnetic_order": "none"}, "notes_on_the_results": {"notes": ["Every transition is moved up by 0.69 eV, which makes the least direct gap 3.92 eV, as in HSE06. The band gap in HSE06 is 3.71 eV, and without phonons nothing is absorbed between the two.", "The transition across r²SCAN+rVV10's least direct gap, at a point near k = (1, 0.14, 0), is weak: its Kane energy 2|p|²/m is 0.03 eV, as a mean over polarisations. The first transition at that point whose mean Kane energy is 1 eV or more lies 1.50 eV higher.", "Some polarisation reaches 1 per μm at 3.96 eV, and at 4.07 eV all of them do, a spread of 0.11 eV. The first polarisation lies nearly perpendicular to the ab plane and the last along b, 90° apart.", "Up to 11 eV, the mean ε₂, smoothed by 0.1 eV, has a peak of 7.9 at 7.6 eV.", "The remaining notes are on the crystal's structure and ground state.", "The crystal's relaxation moved far from the starting structure.", "Another structure of this formula, a measured one (COD 1010272) in space group Ibam, whose strongest bonds, judged by their lengths, form chains, lies 69 meV per atom below the crystal."]}, "run_times": {"this_property": ["HSE06 single point with band energies (12 atoms, 18 k-points, bands at 7 k-points): 15 s on 16 vCPUs (AMD EPYC).", "r²SCAN+rVV10 single point with independent-particle optics (12 atoms, 60 k-points, 88 bands, k·p interpolation between the k-points): 46 s on 4 vCPUs (Intel Xeon).", "r²SCAN+rVV10 single point with independent-particle optics (12 atoms, 60 k-points, 1 k-point for the optics, 25 empty bands): 43 s on 4 vCPUs (Intel Xeon).", "Together these used 9.9 vCPU-minutes."]}}